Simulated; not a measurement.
{"material": "monolayer TiS₃ on Au(111)", "family": "contacts to monolayer semiconductors", "design": {"channel": "TiS3", "contact": "Au", "face": null}, "system": "monolayer TiS₃ on Au(111)", "channel": "TiS₃", "contact": "Au", "contact_structure": "fcc", "contact_face": "(111)", "method": "One unstrained sheet on a slab of the contact, relaxed in r²SCAN+rVV10 by our DFT code, with 0.1 eV of Gaussian smearing, from a structure that the learned potential PET-MAD had chosen and relaxed. The free sheet's HSE06 band edges, with spin–orbit shifts from r²SCAN in VASP, are placed by the electrostatic potential at the sheet's innermost atoms. The values are the cells' weighted mean.", "check_against_measurements": {"summary": "Against published spectra of 18 monolayers on clean conductors (such as those of Bruix et al.), hole barriers were 0.20 eV off (root mean square, and 0.64 at worst), and the change from one channel to another 0.13 eV off, while three monolayer transistors' electron barriers (Xing et al. and Liu et al.) were 0.16 to 0.63 eV under the calculated ones. The change from one contact to another is much less sure: in those spectra it was 0.23 eV off, no better than predicting no change (0.20), and in devices, mostly of thicker flakes that were calculated as one sheet, it was 0.34 eV off against 0.42, a gain that rests on one laboratory's series, with only 5 of 14 large calculated changes measured at half their size or more. One more measured contact gave no result, as its relaxation didn't settle. A later comparison, with one spectrum each of MoSSe, WSSe, PtTe₂, phosphorene, arsenene and PbI₂ (such as that of Sakano et al.), was worse: their hole barriers were 0.38 eV off (0.73 for phosphorene), and a change of channel 0.41 eV, against 0.73 for predicting none. Beyond those, only the dichalcogenides of Mo and W, PtSe₂, InSe and GaSe were compared. The other properties, the metallic compounds and most of the other contacts weren't.", "properties": {"electron barrier": {"bar": "missed, with an error of 0.23 eV in a change of contact in spectra, against 0.20 for predicting no change, though it met the bar in devices and, over all the spectra, for a change of channel", "least_change_taken_as_resolved": "0.45 eV"}, "hole barrier": {"bar": "missed, with an error of 0.23 eV in a change of contact in spectra, against 0.20 for predicting no change, though it met the bar in devices and, over all the spectra, for a change of channel", "least_change_taken_as_resolved": "0.45 eV"}}, "failed": {"a barrier's change between two contacts, against spectra": "an error in a change of 0.23 eV, against a bar of 0.40 and 0.20 for predicting no change, though it beat that against devices"}}, "limits": "This is an ideal, clean and static contact to an undoped sheet, unlike a metal that is evaporated straight onto one. The free sheet's edges are moved rigidly, which leaves out the contact's screening of the gap and the mixing of their states. Barriers read from transistors can be far lower. Only pure Fe, Co and Ni have spin, and no charge density wave is looked for. The sheet can shift one thin slab's work function by up to about 0.3 eV.", "definitions": "The electron barrier is the sheet's conduction edge less the Fermi level, and the hole barrier the Fermi level less its valence edge. The spacing is between the two facing planes of atoms. The work of separation parts the two without letting either relax.", "free_sheet": {"structure": "ZrSe₃ type", "lattice_A": [3.401, 5.006], "ionisation_energy_eV": 5.817, "electron_affinity_eV": 4.702}, "values": {"electron_barrier_eV": 0.282, "hole_barrier_eV": 0.833, "work_function_of_slab_underside_eV": 5.279, "vacuum_level_change_on_adding_sheet_eV": -0.284, "rigid_work_of_separation_J_per_m2": 0.651, "spacing_between_outer_planes_A": 2.809}, "cells": [{"contact_thickness": "4 planes", "contact_strains": [0.0056, -0.0031], "area_A2": 102.15, "weight": 0.5, "values": {"electron_barrier_eV": 0.28, "hole_barrier_eV": 0.836, "work_function_of_slab_underside_eV": 5.278, "vacuum_level_change_on_adding_sheet_eV": -0.284, "rigid_work_of_separation_J_per_m2": 0.642, "spacing_between_outer_planes_A": 2.818}, "largest_force_eV_per_A": 0.012, "structure_from_learned_potential": {"cell_A": [[0.0, 5.006, 0.0], [-20.406, 0.0, 0.0], [0.0, 0.0, 29.792]], "symbols": ["Ti", "Ti", "S", "S", "S", "S", "S", "S", "Ti", "Ti", "S", "S", "S", "S", "S", "S", "Ti", "Ti", "S", "S", "S", "S", "S", "S", "Ti", "Ti", "S", "S", "S", "S", "S", "S", "Ti", "Ti", "S", "S", "S", "S", "S", "S", "Ti", "Ti", "S", "S", "S", "S", "S", "S", "Au", "Au", "Au", "Au", "Au", "Au", "Au", "Au", "Au", "Au", "Au", "Au", "Au", "Au", "Au", "Au", "Au", "Au", "Au", "Au", "Au", "Au", "Au", "Au", "Au", "Au", "Au", "Au", "Au", "Au", "Au", "Au", "Au", "Au", "Au", "Au", "Au", "Au", "Au", "Au", "Au", "Au", "Au", "Au", "Au", "Au", "Au", "Au", "Au", "Au", "Au", "Au", "Au", "Au", "Au", "Au"], "positions_A": [[-31.872, 3.756, 21.293], [-30.172, 6.277, 18.628], [-31.891, 5.279, 17.077], [-30.176, 4.769, 22.791], [-31.855, 7.322, 17.141], [-30.17, 7.741, 22.783], [-31.872, 6.257, 20.381], [-30.17, 3.765, 19.517], [-28.471, 3.76, 21.294], [-26.77, 6.26, 18.63], [-28.528, 5.249, 17.099], [-26.775, 4.776, 22.788], [-28.417, 7.291, 17.108], [-26.768, 7.748, 22.786], [-28.47, 6.263, 20.382], [-26.77, 3.761, 19.518], [-25.069, 3.764, 21.293], [-23.37, 6.249, 18.624], [-25.103, 5.214, 17.133], [-23.372, 4.78, 22.786], [-25.042, 7.258, 17.083], [-23.368, 7.752, 22.788], [-25.068, 6.269, 20.382], [-23.368, 3.759, 19.516], [-21.668, 3.764, 21.292], [-19.97, 6.256, 18.629], [-21.636, 5.212, 17.134], [-19.97, 4.777, 22.787], [-21.7, 7.254, 17.081], [-19.969, 7.749, 22.786], [-21.669, 6.269, 20.381], [-19.966, 3.76, 19.516], [-18.267, 3.761, 21.294], [-16.569, 6.272, 18.631], [-18.199, 5.241, 17.101], [-16.568, 4.77, 22.79], [-18.338, 7.281, 17.099], [-16.568, 7.742, 22.784], [-18.267, 6.264, 20.382], [-16.567, 3.764, 19.516], [-14.866, 3.756, 21.293], [-13.167, 6.283, 18.625], [-14.826, 5.275, 17.077], [-13.169, 4.766, 22.792], [-14.914, 7.317, 17.136], [-13.166, 7.738, 22.781], [-14.865, 6.258, 20.381], [-13.166, 3.766, 19.516], [-1.457, 2.502, 14.302], [-0.009, -0.011, 14.248], [-4.381, 2.502, 14.3], [-2.918, -0.014, 14.234], [-7.298, 2.508, 14.278], [-5.826, -0.011, 14.252], [-10.208, 2.51, 14.248], [-8.737, -0.008, 14.282], [-13.117, 2.512, 14.235], [-11.655, -0.004, 14.302], [-16.027, 2.513, 14.253], [-14.58, -0.002, 14.3], [-18.942, 2.509, 14.282], [-17.501, -0.006, 14.277], [-20.406, 3.337, 11.87], [-18.949, 0.834, 11.87], [-2.915, 3.337, 11.87], [-1.458, 0.834, 11.87], [-5.83, 3.337, 11.87], [-4.373, 0.834, 11.87], [-8.746, 3.337, 11.87], [-7.288, 0.834, 11.87], [-11.661, 3.337, 11.87], [-10.203, 0.834, 11.87], [-14.576, 3.337, 11.87], [-13.118, 0.834, 11.87], [-17.491, 3.337, 11.87], [-16.034, 0.834, 11.87], [-18.949, 4.172, 9.458], [-17.491, 1.669, 9.458], [-1.458, 4.172, 9.458], [-20.406, 1.669, 9.458], [-4.373, 4.172, 9.458], [-2.915, 1.669, 9.458], [-7.288, 4.172, 9.458], [-5.83, 1.669, 9.458], [-10.203, 4.172, 9.458], [-8.746, 1.669, 9.458], [-13.118, 4.172, 9.458], [-11.661, 1.669, 9.458], [-16.034, 4.172, 9.458], [-14.576, 1.669, 9.458], [-17.491, 0.0, 7.0], [-16.034, 2.503, 7.0], [0.0, 0.0, 7.0], [-18.949, 2.503, 7.0], [-2.915, 0.0, 7.0], [-1.458, 2.503, 7.0], [-5.83, 0.0, 7.0], [-4.373, 2.503, 7.0], [-8.746, 0.0, 7.0], [-7.288, 2.503, 7.0], [-11.661, 0.0, 7.0], [-10.203, 2.503, 7.0], [-14.576, 0.0, 7.0], [-13.118, 2.503, 7.0]]}, "structure_after_dft": {"cell_A": [[0.0, 5.006, 0.0], [-20.406, 0.0, 0.0], [0.0, 0.0, 29.792]], "symbols": ["Ti", "Ti", "S", "S", "S", "S", "S", "S", "Ti", "Ti", "S", "S", "S", "S", "S", "S", "Ti", "Ti", "S", "S", "S", "S", "S", "S", "Ti", "Ti", "S", "S", "S", "S", "S", "S", "Ti", "Ti", "S", "S", "S", "S", "S", "S", "Ti", "Ti", "S", "S", "S", "S", "S", "S", "Au", "Au", "Au", "Au", "Au", "Au", "Au", "Au", "Au", "Au", "Au", "Au", "Au", "Au", "Au", "Au", "Au", "Au", "Au", "Au", "Au", "Au", "Au", "Au", "Au", "Au", "Au", "Au", "Au", "Au", "Au", "Au", "Au", "Au", "Au", "Au", "Au", "Au", "Au", "Au", "Au", "Au", "Au", "Au", "Au", "Au", "Au", "Au", "Au", "Au", "Au", "Au", "Au", "Au", "Au", "Au"], "positions_A": [[-31.87, 3.759, 21.238], [-30.17, 6.28, 18.585], [-31.896, 5.277, 17.048], [-30.171, 4.777, 22.739], [-31.839, 7.319, 17.083], [-30.168, 7.746, 22.735], [-31.871, 6.263, 20.346], [-30.168, 3.766, 19.462], [-28.469, 3.76, 21.24], [-26.767, 6.254, 18.586], [-28.539, 5.25, 17.056], [-26.77, 4.78, 22.737], [-28.397, 7.288, 17.063], [-26.767, 7.75, 22.738], [-28.469, 6.264, 20.348], [-26.769, 3.758, 19.463], [-25.068, 3.762, 21.24], [-23.367, 6.237, 18.583], [-25.111, 5.216, 17.079], [-23.367, 4.782, 22.735], [-25.03, 7.257, 17.053], [-23.367, 7.752, 22.74], [-25.067, 6.265, 20.348], [-23.367, 3.753, 19.462], [-21.666, 3.763, 21.24], [-19.967, 6.249, 18.585], [-21.632, 5.212, 17.082], [-19.964, 4.78, 22.736], [-21.697, 7.253, 17.052], [-19.967, 7.75, 22.738], [-21.667, 6.265, 20.348], [-19.965, 3.757, 19.462], [-18.265, 3.761, 21.24], [-16.564, 6.275, 18.585], [-18.19, 5.243, 17.058], [-16.563, 4.777, 22.738], [-18.34, 7.281, 17.058], [-16.566, 7.747, 22.736], [-18.265, 6.264, 20.347], [-16.566, 3.764, 19.461], [-14.864, 3.759, 21.238], [-13.163, 6.292, 18.581], [-14.822, 5.274, 17.048], [-13.164, 4.775, 22.739], [-14.912, 7.315, 17.079], [-13.164, 7.745, 22.733], [-14.863, 6.263, 20.346], [-13.164, 3.769, 19.46], [-1.461, 2.52, 14.271], [-0.002, 0.004, 14.224], [-4.369, 2.52, 14.27], [-2.915, 0.004, 14.211], [-7.283, 2.519, 14.254], [-5.829, 0.004, 14.23], [-10.201, 2.516, 14.225], [-8.747, 0.001, 14.257], [-13.118, 2.514, 14.212], [-11.662, -0.001, 14.27], [-16.036, 2.516, 14.231], [-14.574, -0.001, 14.268], [-18.954, 2.52, 14.259], [-17.49, 0.002, 14.253], [-20.406, 3.337, 11.87], [-18.949, 0.834, 11.87], [-2.915, 3.337, 11.87], [-1.458, 0.834, 11.87], [-5.83, 3.337, 11.87], [-4.373, 0.834, 11.87], [-8.746, 3.337, 11.87], [-7.288, 0.834, 11.87], [-11.661, 3.337, 11.87], [-10.203, 0.834, 11.87], [-14.576, 3.337, 11.87], [-13.118, 0.834, 11.87], [-17.491, 3.337, 11.87], [-16.034, 0.834, 11.87], [-18.949, 4.172, 9.516], [-17.491, 1.669, 9.516], [-1.458, 4.172, 9.516], [-20.406, 1.669, 9.516], [-4.373, 4.172, 9.516], [-2.915, 1.669, 9.516], [-7.288, 4.172, 9.516], [-5.83, 1.669, 9.516], [-10.203, 4.172, 9.516], [-8.746, 1.669, 9.516], [-13.118, 4.172, 9.516], [-11.661, 1.669, 9.516], [-16.034, 4.172, 9.516], [-14.576, 1.669, 9.516], [-17.491, 0.0, 7.123], [-16.034, 2.503, 7.123], [0.0, 0.0, 7.123], [-18.949, 2.503, 7.123], [-2.915, 0.0, 7.123], [-1.458, 2.503, 7.123], [-5.83, 0.0, 7.123], [-4.373, 2.503, 7.123], [-8.746, 0.0, 7.123], [-7.288, 2.503, 7.123], [-11.661, 0.0, 7.123], [-10.203, 2.503, 7.123], [-14.576, 0.0, 7.123], [-13.118, 2.503, 7.123]]}}, {"contact_thickness": "5 planes", "contact_strains": [0.0056, -0.0031], "area_A2": 102.15, "weight": 0.5, "values": {"electron_barrier_eV": 0.285, "hole_barrier_eV": 0.83, "work_function_of_slab_underside_eV": 5.28, "vacuum_level_change_on_adding_sheet_eV": -0.285, "rigid_work_of_separation_J_per_m2": 0.66, "spacing_between_outer_planes_A": 2.801}, "largest_force_eV_per_A": 0.01, "structure_from_learned_potential": {"cell_A": [[0.0, 5.006, 0.0], [-20.406, 0.0, 0.0], [0.0, 0.0, 32.219]], "symbols": ["Ti", "Ti", "S", "S", "S", "S", "S", "S", "Ti", "Ti", "S", "S", "S", "S", "S", "S", "Ti", "Ti", "S", "S", "S", "S", "S", "S", "Ti", "Ti", "S", "S", "S", "S", "S", "S", "Ti", "Ti", "S", "S", "S", "S", "S", "S", "Ti", "Ti", "S", "S", "S", "S", "S", "S", "Au", "Au", "Au", "Au", "Au", "Au", "Au", "Au", "Au", "Au", "Au", "Au", "Au", "Au", "Au", "Au", "Au", "Au", "Au", "Au", "Au", "Au", "Au", "Au", "Au", "Au", "Au", "Au", "Au", "Au", "Au", "Au", "Au", "Au", "Au", "Au", "Au", "Au", "Au", "Au", "Au", "Au", "Au", "Au", "Au", "Au", "Au", "Au", "Au", "Au", "Au", "Au", "Au", "Au", "Au", "Au", "Au", "Au", "Au", "Au", "Au", "Au", "Au", "Au", "Au", "Au", "Au", "Au", "Au", "Au"], "positions_A": [[-17.703, 3.761, 23.718], [-16.004, 6.282, 21.05], [-17.673, 5.278, 19.499], [-16.006, 4.774, 25.214], [-17.742, 7.32, 19.568], [-16.002, 7.746, 25.209], [-17.702, 6.26, 22.807], [-16.002, 3.768, 21.941], [-14.302, 3.761, 23.719], [-12.603, 6.273, 21.055], [-14.331, 5.276, 19.502], [-12.608, 4.778, 25.212], [-14.278, 7.318, 19.567], [-12.598, 7.75, 25.213], [-14.303, 6.26, 22.806], [-12.6, 3.765, 21.942], [-10.901, 3.764, 23.72], [-9.201, 6.258, 21.054], [-10.959, 5.243, 19.529], [-9.206, 4.785, 25.208], [-10.849, 7.284, 19.53], [-9.197, 7.757, 25.218], [-10.9, 6.265, 22.808], [-9.2, 3.761, 21.943], [-7.5, 3.768, 23.719], [-5.801, 6.251, 21.05], [-7.525, 5.214, 19.562], [-5.802, 4.788, 25.206], [-7.482, 7.258, 19.508], [-5.799, 7.76, 25.219], [-7.498, 6.271, 22.808], [-5.798, 3.759, 21.942], [-4.099, 3.768, 23.719], [-2.402, 6.26, 21.056], [-4.06, 5.217, 19.556], [-2.398, 4.784, 25.209], [-4.14, 7.26, 19.508], [-2.401, 7.756, 25.216], [-4.1, 6.271, 22.808], [-2.397, 3.762, 21.942], [-0.698, 3.764, 23.719], [1.0, 6.274, 21.056], [-0.632, 5.25, 19.52], [1.003, 4.777, 25.213], [-0.768, 7.29, 19.534], [1.0, 7.749, 25.212], [-0.698, 6.265, 22.808], [1.002, 3.766, 21.942], [-1.448, 2.508, 16.697], [-0.008, -0.007, 16.702], [-4.366, 2.502, 16.719], [-2.923, -0.012, 16.672], [-7.289, 2.502, 16.721], [-5.831, -0.013, 16.653], [-10.207, 2.507, 16.701], [-8.737, -0.012, 16.667], [-13.119, 2.511, 16.67], [-11.645, -0.008, 16.698], [-16.029, 2.512, 16.653], [-14.563, -0.004, 16.72], [-18.941, 2.511, 16.667], [-17.49, -0.003, 16.722], [-20.406, 3.337, 14.284], [-18.949, 0.834, 14.284], [-2.915, 3.337, 14.284], [-1.458, 0.834, 14.284], [-5.83, 3.337, 14.284], [-4.373, 0.834, 14.284], [-8.746, 3.337, 14.284], [-7.288, 0.834, 14.284], [-11.661, 3.337, 14.284], [-10.203, 0.834, 14.284], [-14.576, 3.337, 14.284], [-13.118, 0.834, 14.284], [-17.491, 3.337, 14.284], [-16.034, 0.834, 14.284], [-18.949, 4.172, 11.878], [-17.491, 1.669, 11.878], [-1.458, 4.172, 11.878], [-20.406, 1.669, 11.878], [-4.373, 4.172, 11.878], [-2.915, 1.669, 11.878], [-7.288, 4.172, 11.878], [-5.83, 1.669, 11.878], [-10.203, 4.172, 11.878], [-8.746, 1.669, 11.878], [-13.118, 4.172, 11.878], [-11.661, 1.669, 11.878], [-16.034, 4.172, 11.878], [-14.576, 1.669, 11.878], [-17.491, 0.0, 9.462], [-16.034, 2.503, 9.462], [0.0, 0.0, 9.462], [-18.949, 2.503, 9.462], [-2.915, 0.0, 9.462], [-1.458, 2.503, 9.462], [-5.83, 0.0, 9.462], [-4.373, 2.503, 9.462], [-8.746, 0.0, 9.462], [-7.288, 2.503, 9.462], [-11.661, 0.0, 9.462], [-10.203, 2.503, 9.462], [-14.576, 0.0, 9.462], [-13.118, 2.503, 9.462], [-16.034, 0.834, 7.0], [-14.576, 3.337, 7.0], [-18.949, 0.834, 7.0], [-17.491, 3.337, 7.0], [-1.458, 0.834, 7.0], [0.0, 3.337, 7.0], [-4.373, 0.834, 7.0], [-2.915, 3.337, 7.0], [-7.288, 0.834, 7.0], [-5.83, 3.337, 7.0], [-10.203, 0.834, 7.0], [-8.746, 3.337, 7.0], [-13.118, 0.834, 7.0], [-11.661, 3.337, 7.0]]}, "structure_after_dft": {"cell_A": [[0.0, 5.006, 0.0], [-20.406, 0.0, 0.0], [0.0, 0.0, 32.219]], "symbols": ["Ti", "Ti", "S", "S", "S", "S", "S", "S", "Ti", "Ti", "S", "S", "S", "S", "S", "S", "Ti", "Ti", "S", "S", "S", "S", "S", "S", "Ti", "Ti", "S", "S", "S", "S", "S", "S", "Ti", "Ti", "S", "S", "S", "S", "S", "S", "Ti", "Ti", "S", "S", "S", "S", "S", "S", "Au", "Au", "Au", "Au", "Au", "Au", "Au", "Au", "Au", "Au", "Au", "Au", "Au", "Au", "Au", "Au", "Au", "Au", "Au", "Au", "Au", "Au", "Au", "Au", "Au", "Au", "Au", "Au", "Au", "Au", "Au", "Au", "Au", "Au", "Au", "Au", "Au", "Au", "Au", "Au", "Au", "Au", "Au", "Au", "Au", "Au", "Au", "Au", "Au", "Au", "Au", "Au", "Au", "Au", "Au", "Au", "Au", "Au", "Au", "Au", "Au", "Au", "Au", "Au", "Au", "Au", "Au", "Au", "Au", "Au"], "positions_A": [[-17.701, 3.761, 23.633], [-16.0, 6.294, 20.977], [-17.67, 5.279, 19.438], [-16.001, 4.779, 25.132], [-17.737, 7.322, 19.478], [-16.001, 7.748, 25.127], [-17.7, 6.265, 22.741], [-16.0, 3.772, 21.855], [-14.3, 3.762, 23.634], [-12.6, 6.279, 20.982], [-14.337, 5.277, 19.44], [-12.602, 4.781, 25.132], [-14.258, 7.319, 19.476], [-12.599, 7.75, 25.13], [-14.302, 6.265, 22.741], [-12.599, 3.768, 21.857], [-10.899, 3.764, 23.636], [-9.197, 6.253, 20.982], [-10.971, 5.247, 19.453], [-9.2, 4.785, 25.13], [-10.827, 7.286, 19.454], [-9.197, 7.754, 25.133], [-10.899, 6.267, 22.743], [-9.199, 3.76, 21.858], [-7.498, 3.767, 23.635], [-5.798, 6.241, 20.979], [-7.531, 5.215, 19.479], [-5.797, 4.787, 25.128], [-7.469, 7.257, 19.444], [-5.798, 7.756, 25.134], [-7.497, 6.27, 22.743], [-5.797, 3.757, 21.857], [-4.097, 3.766, 23.635], [-2.398, 6.256, 20.982], [-4.052, 5.218, 19.475], [-2.394, 4.784, 25.13], [-4.137, 7.259, 19.444], [-2.398, 7.754, 25.132], [-4.098, 6.269, 22.743], [-2.396, 3.761, 21.857], [-0.696, 3.764, 23.635], [1.005, 6.282, 20.98], [-0.622, 5.252, 19.449], [1.007, 4.781, 25.131], [-0.772, 7.29, 19.455], [1.004, 7.75, 25.129], [-0.695, 6.267, 22.742], [1.004, 3.768, 21.856], [-1.461, 2.521, 16.666], [-0.002, 0.004, 16.668], [-4.376, 2.52, 16.682], [-2.919, 0.004, 16.64], [-7.287, 2.519, 16.683], [-5.832, 0.004, 16.622], [-10.201, 2.521, 16.668], [-8.743, 0.004, 16.636], [-13.118, 2.52, 16.64], [-11.659, 0.004, 16.665], [-16.034, 2.518, 16.622], [-14.576, 0.003, 16.681], [-18.949, 2.519, 16.636], [-17.491, 0.003, 16.682], [-20.406, 3.337, 14.279], [-18.949, 0.834, 14.279], [-2.915, 3.337, 14.279], [-1.458, 0.834, 14.279], [-5.83, 3.337, 14.279], [-4.373, 0.834, 14.279], [-8.746, 3.337, 14.279], [-7.288, 0.834, 14.279], [-11.661, 3.337, 14.279], [-10.203, 0.834, 14.279], [-14.576, 3.337, 14.279], [-13.118, 0.834, 14.279], [-17.491, 3.337, 14.279], [-16.034, 0.834, 14.279], [-18.949, 4.172, 11.918], [-17.491, 1.669, 11.918], [-1.458, 4.172, 11.918], [-20.406, 1.669, 11.918], [-4.373, 4.172, 11.918], [-2.915, 1.669, 11.918], [-7.288, 4.172, 11.918], [-5.83, 1.669, 11.918], [-10.203, 4.172, 11.918], [-8.746, 1.669, 11.918], [-13.118, 4.172, 11.918], [-11.661, 1.669, 11.918], [-16.034, 4.172, 11.918], [-14.576, 1.669, 11.918], [-17.491, 0.0, 9.557], [-16.034, 2.503, 9.557], [0.0, 0.0, 9.557], [-18.949, 2.503, 9.557], [-2.915, 0.0, 9.557], [-1.458, 2.503, 9.557], [-5.83, 0.0, 9.557], [-4.373, 2.503, 9.557], [-8.746, 0.0, 9.557], [-7.288, 2.503, 9.557], [-11.661, 0.0, 9.557], [-10.203, 2.503, 9.557], [-14.576, 0.0, 9.557], [-13.118, 2.503, 9.557], [-16.034, 0.834, 7.162], [-14.576, 3.337, 7.162], [-18.949, 0.834, 7.162], [-17.491, 3.337, 7.162], [-1.458, 0.834, 7.162], [0.0, 3.337, 7.162], [-4.373, 0.834, 7.162], [-2.915, 3.337, 7.162], [-7.288, 0.834, 7.162], [-5.83, 3.337, 7.162], [-10.203, 0.834, 7.162], [-8.746, 3.337, 7.162], [-13.118, 0.834, 7.162], [-11.661, 3.337, 7.162]]}}], "notes_on_the_results": {"notes": ["in the slab's own method the sheet's conduction edge lies at −0.09 eV from the Fermi level, so with 0.1 eV of smearing electrons enter that band and hold the Fermi level there; the electron barrier uses HSE06's edge with its spin–orbit shift, which lies at +0.37 eV from that one"]}, "run_times": ["starting structure from the learned potential PET-MAD, 2 runs (104 to 118 atoms): 85 to 97 s each on 16 vCPUs (AMD EPYC).", "r²SCAN+rVV10 relaxation in our DFT code, 2 runs (104 to 118 atoms): 719 to 942 s each on 60 vCPUs (AMD EPYC).", "r²SCAN+rVV10 single point in our DFT code, 2 runs (104 to 118 atoms): 197 to 200 s each on 60 vCPUs (AMD EPYC).", "r²SCAN+rVV10 single points on the whole and its two parts in our DFT code, 2 runs (104 to 118 atoms): 224 to 381 s each on 60 vCPUs (AMD EPYC)."]}